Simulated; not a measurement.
{"step": "Si2Cl6* → 2 SiCl3*", "covered_by": "CH2CHCH2*, 4 in the cell, or 2.5 a nm²", "face": "IrSi(011)", "about": "Part of a network of reactions for the thermal atomic layer deposition of IrSi on itself. The slab was cut from the crystal at rev-vdW-DF2's lattice (a = 5.556, b = 3.295, c = 6.265 Å), and is 7.4 Å thick, with its lowest 50% of atoms held and Si outermost. In rev-vdW-DF2 it had the lowest surface energy, by only 1 to 3%, of 38 endings of 9 low-index faces that aren't polar, each in its smallest cell, at chemical potentials midway between those of the film's equilibria with its two neighbouring solids. In rev-vdW-DF2's tests of this slab with Cl, CO and an adatom, a finer k-mesh than the energies' moved an energy of adsorption by up to 0.03 eV (1.6%), and more held layers by 0.07 eV (4.1%), where the percentages are of those energies' mean size.", "method": "Plane-wave PAW DFT in our DFT code. rev-vdW-DF2 made the structures and vibrations, from starts that learned potentials proposed, and r²SCAN+rVV10, optB88-vdW and RPBE are single points on those structures. optB88-vdW is close kin to rev-vdW-DF2, so their agreement shows little. RPBE has no dispersion, so it binds large fragments too weakly, to the slab and to each other. A star marks what is adsorbed. Energies are electronic, with no zero-point energy unless they say so. PET-MAD ran with D3 dispersion. The slab is Ir48Si48, with its lowest 48 atoms held, in a cell of 1.57 nm² by 27.5 Å, with a dipole correction. Its k-mesh is 2×2 shifted for structures and 2×2 shifted for energies, which are extrapolated from a Gaussian smearing of 0.2 eV. Each energy had a search for lower electronic states. rev-vdW-DF2's also tested for a magnet, and the other methods have spin only where it found one. In a bond or a structure the slab's atoms are marked (s) and the layer's (l), and z is from the slab's highest atom under the layer alone. Atoms count as bonded within 1.22 times the sum of their covalent radii plus 0.1 Å, and hollows of different stacking aren't told apart. Wavenumbers are with the slab held still, so by the reduced mass the stretch of a bond to one of its atoms is too low, by up to about half where that atom is much the lighter. The layer is held still too, so the stretch of a heavy atom's bond to one of its light atoms can be several times too low. The layer's copies are spectators, and whatever the equation names is added to them. Every structure has that same count, which stay whole on the slab but are arranged anew, and its energy is taken against the layer alone, as its own search arranged it, which needn't be the lowest way. What is added can squeeze the spectators into the rest of a small cell, which can cost more than on a wide face at this coverage. Only a metal atom that is added, bare or in a complex, may bond to spectators, and not if one of its ligands is their like. Any other bond to one counts as another species, and so as another step. Whether such a layer would form, or last at a process's temperature, isn't tested here. Each reactant and product is at its lowest found, in a cell of its own with the whole layer. But Si2Cl6* was sought by landing the free molecule, so a lower form may lie behind a barrier. A path may pass through such a form, and the values still count from the given one.", "the_layer_alone_in_rev-vdW-DF2": {"copies_by_their_bonds": {"C to 1 Ir; C to 1 Si (×2)": 4}}, "search": "The learned potential PET-MAD began 18 scans and 40 guesses with the bonds half made, tried tops in 80 further arrangements of the spectators, and refined the lowest. DFT tried 2 of its lowest paths, and a lower one may exist. Moves between sites, of the spectators too, are taken to be faster than the step.", "known_errors": ["Against 15 barriers of small molecules on Ru, Rh, Ir and NiAl, derived from measurements (three are those of functionals that match molecular beams, one of them RPBE), the mean absolute error was 0.41 eV (46% of the mean size) in rev-vdW-DF2, 0.50 (55%) in r²SCAN+rVV10, 0.35 (39%) in optB88-vdW and 0.16 (18%) in RPBE. On average rev-vdW-DF2 put the 7 from the gas 0.56 eV (77%) too low, the 5 splittings on the surface 0.29 eV (31%) too low and the 3 recombinations 0.28 eV (22%) too high. In rev-vdW-DF2, 29 differences between them of over 0.2 eV (0.87 on average) were 58% off, and 86% had the right sign. So rev-vdW-DF2 missed our pass mark (0.2 eV and 25%, with differences under 50% off and 85% right in sign). RPBE met it. Trends between faces are barely tested. No measured case had a halogen, a precursor or a large ligand, or was on Mo or a silicide.", "That check is of clean faces. Among spectators only two values were checked, water's binding among O on Ru and CO's barrier to burning among O on Rh (with 0.44 of a layer, against the measured 0.5), and the mean absolute error was 0.18 eV (20% of the mean size) in rev-vdW-DF2, 0.33 (37%) in r²SCAN+rVV10, 0.18 (21%) in optB88-vdW and 0.27 (30%) in RPBE. These are too few for a pass.", "A lower arrangement may exist. A fragment that is no step's reactant has seldom had such a start.", "Of 161 random states and tops on covered faces, a search twice as long from another seed found one lower by over 0.1 eV for 29 (18%), by 1.12 eV at most, and only a higher one for 25. It found one for 1 of the 2 that had none.", "In 14 random cases with no spin in the narrower cells, VASP's r²SCAN+rVV10 gave the saddles' heights over their two ends within 0.008 eV of this program's on average (1.0% of their mean size), and 0.04 eV at worst."], "outcome": "The top is a saddle that was converged on DFT's forces, with a negative curvature along its mode. DFT relaxations from its two sides gave the structures before and after it. Those could stop at 0.05 eV/Å, so either may be a shelf and no true minimum.", "top_above_the_reactants_eV": {"covered": {"rev-vdW-DF2": 2.32, "r²SCAN+rVV10": 2.86, "optB88-vdW": 2.33, "RPBE": 3.24, "range": "0.92 eV, 34% of their mean size (0.54 eV without RPBE)"}}, "top_above_the_free_molecule_eV": {"covered": {"rev-vdW-DF2": 1.8, "r²SCAN+rVV10": 2.29, "optB88-vdW": 1.61, "RPBE": 3.64, "range": "2.03 eV, 87% of their mean size (0.68 eV without RPBE)", "signs": "agree"}}, "rates": {"about": "By transition-state theory, at kT/h over the highest in free energy of the top and the two sides, with no tunnelling, diffusion or count of equivalent paths. Where two fragments meet, a constant is per site, and is to be multiplied by both coverages. The adsorbate's atoms vibrate harmonically on a rigid slab, with imaginary modes and those under 50 cm⁻¹ raised to that, which understates the entropy of what is loosely bound. They leave out the layer's own vibrations and the entropy of its arrangements. The products apart have no energy here, so no rise to them is counted.", "°C": [200, 300, 400], "forward": {"rev-vdW-DF2_zero_point_change_to_the_top_eV": -0.1, "rev-vdW-DF2_prefactor_over_the_top_at_300_°C_per_s": "1.0e+14", "log10_rate_constant_per_s": {"rev-vdW-DF2": [-9.8, -5.5, -2.5], "r²SCAN+rVV10": [-15.5, -10.3, -6.6], "optB88-vdW": [-9.8, -5.6, -2.6], "RPBE": [-19.6, -13.6, -9.4], "range": [9.8, 8.1, 6.9], "range_without_RPBE": [5.7, 4.8, 4.1]}}, "from_the_gas": {"about": "Of an ideal gas that is trapped at every collision, and then either leaves or takes this step, on 15 sites a nm². It assumes a free way to where the path begins, which may be a ready hole in the layer, so the real chance may be orders of magnitude lower.", "collisions_per_site_and_s_at_10_Pa": [4900.0, 4500.0, 4100.0], "log10_chance_per_collision_if_the_way_in_is_free": {"rev-vdW-DF2": [-21.9, -18.4, -15.9], "r²SCAN+rVV10": [-27.1, -22.7, -19.6], "optB88-vdW": [-19.9, -16.7, -14.5], "RPBE": [-41.5, -34.6, -29.7], "range": [21.6, 17.9, 15.2], "range_without_RPBE": [7.2, 6.0, 5.1]}}}, "in_rev-vdW-DF2": {"apart": {"Si2Cl6*": "it lies clear of the slab"}, "along_the_path": {"before": {"eV_against_the_top_on_the_structures_mesh": -1.79, "parting_Si2–Si5_Å": 2.35, "bonded": "it lies clear of the slab"}, "top": {"eV_against_the_top_on_the_structures_mesh": 0.0, "parting_Si2–Si5_Å": 3.51, "bonded": "Cl to 1 Si"}, "after": {"eV_against_the_top_on_the_structures_mesh": -0.13, "parting_Si2–Si5_Å": 4.99, "bonded": "Cl to 1 Si; Cl to 1 Ir"}}, "at_the_top": {"bonds_to_the_slab_Å": {"Cl4–Si(s)": [2.22]}, "own_bonds_Å": {"Cl1–Si2": 2.14, "Si2–Cl3": 2.16, "Si2–Cl4": 2.52, "Si5–Cl6": 2.25, "Si5–Cl7": 2.12, "Si5–Cl8": 2.13}, "bader_charge_e": -1.16, "bader_charges_e": {"Cl1": -0.72, "Si2": 1.43, "Cl3": -0.73, "Cl4": -0.69, "Si5": 1.66, "Cl6": -0.65, "Cl7": -0.72, "Cl8": -0.73}, "work_function_eV": {"the_layer_alone": 4.29, "with_it": 5.42}, "wavenumbers_cm-1": "34i 12 20 26 32 36 44 50 54 72 78 103 134 139 145 171 188 191 221 250 402 422 431 457", "to_the_nearest_spectators_Å": ["Cl3–H(l) 2.51", "Cl3–H(l) 2.75", "Cl3–H(l) 2.88"], "structure_Å": "Cl1 0.00 0.00 4.45; Si2 -0.02 -2.12 4.14; Cl3 -1.82 -2.29 2.96; Cl4 1.45 -1.99 2.10; Si5 2.00 -4.97 3.86; Cl6 2.55 -5.77 1.83; Cl7 2.17 -6.72 5.05; Cl8 3.72 -3.85 4.40; Si(s) 0.90 -2.06 -0.05; H(l) -3.99 -3.16 2.05; H(l) -0.85 -4.80 2.35; H(l) -3.16 0.17 2.31"}}, "notes": ["The clean face's top is no saddle.", "In RPBE the reactant lies above the free molecule at this structure, so barriers and rates from that state mean little there."], "doubts": ["Some of these results are doubtful; see the notes after them."], "notes_on_the_results": {"doubts": ["Past the top one product has yet to bond to the surface. DFT didn't follow the rest of the way, so the barrier may be too low."]}, "run_times": ["a search for a fragment's layers with the learned potential PET-MAD (208 atoms): 10,047 s on 16 vCPUs (AMD EPYC).", "anneals by molecular dynamics, and relaxations with a learned potential, and not DFT (128 atoms): 137 s on one shared H100.", "relaxations with a learned potential, and not DFT (128 atoms): 2 s on one shared H100.", "rev-vdW-DF2 relaxation of a slab in our DFT code, 4 runs (128 atoms): 119 to 173 s each on 16 vCPUs (AMD EPYC).", "rev-vdW-DF2 single point on a slab in our DFT code, with a search for lower electronic states, 4 runs (128 to 136 atoms): 56 to 772 s each on 16 vCPUs (AMD EPYC, Intel Xeon).", "a search for a fragment's poses with the learned potential PET-MAD (104 atoms): 406 s on 16 vCPUs (AMD EPYC).", "a search for a step's saddles with the learned potential PET-MAD, 2 runs (104 to 136 atoms): 2,584 to 3,505 s each on 16 vCPUs (AMD EPYC, Intel Xeon).", "a search for a fragment's poses among spectators with the learned potential PET-MAD (136 atoms): 375 s on 16 vCPUs (AMD EPYC).", "rev-vdW-DF2 search for a saddle and its ends in our DFT code, with the learned potential PET-MAD choosing the steps (136 atoms): 2,359 s on 16 vCPUs (Intel Xeon).", "r²SCAN+rVV10 single point on a slab in our DFT code, with a search for lower electronic states, 2 runs (128 to 136 atoms): 134 to 270 s each on 16 vCPUs (AMD EPYC, Intel Xeon).", "optB88-vdW single point on a slab in our DFT code, with a search for lower electronic states, 2 runs (128 to 136 atoms): 45 to 68 s each on 16 vCPUs (AMD EPYC).", "RPBE single point on a slab in our DFT code, with a search for lower electronic states, 2 runs (128 to 136 atoms): 40 to 44 s each on 16 vCPUs (AMD EPYC, Intel Xeon).", "rev-vdW-DF2 force constants of an adsorbate by finite differences in our DFT code, 2 runs (136 atoms): 847 to 1,256 s each on 16 vCPUs (Intel Xeon)."]}